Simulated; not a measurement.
{"formula": "Na4LiBr5", "space_group": "R-3m", "property": "band gap", "method": {"name": "HSE06, without phonons or spin–orbit coupling, but for the values that name the coupling", "program": "dft"}, "notes": ["The change that spin–orbit coupling makes to the gap is from HSE06 made self-consistent with it."], "structure": {"cell": {"a": 4.1, "c": 50.563}, "sites": [["Na", "6c", 0, 0, 0.2009], ["Na", "6c", 0, 0, 0.3974], ["Li", "3a", 0, 0, 0], ["Br", "3b", 0, 0, 0.5], ["Br", "6c", 0, 0, 0.0983], ["Br", "6c", 0, 0, 0.3036]], "relaxed_in": "r²SCAN+rVV10", "starting_structure": "a calculated one from the Alexandria database"}, "values": {"band_gap_eV": 5.58, "gap_type": "direct", "valence_top_at": "Γ", "conduction_bottom_at": "Γ", "least_direct_gap_eV": 5.58, "band_gap_with_spin_orbit_eV": 5.4, "least_direct_gap_with_spin_orbit_eV": 5.4}, "ground_state": {"method": "r²SCAN+rVV10", "program": "dft", "energy_above_hull_meV_per_atom": 7, "band_gap_eV": 5.09, "magnetic_order": "none"}, "notes_on_the_results": {"on_the_method": {"known_error": "In our tests on ten ionic halides to which it gave 4 to 6 eV, HSE06 was 1.1 to 2.6 eV narrower than the measured band gap."}}, "run_times": {"this_property": ["HSE06 single point with band energies (10 atoms, 25 k-points, bands at 3 k-points): 17 s on 16 vCPUs (Intel Xeon).", "r²SCAN+SOC single point with band energies (10 atoms, 25 k-points, with a search for the band edges over many further k-points): 11 s on 16 vCPUs (Intel Xeon).", "HSE06+SOC single point (10 atoms, 25 k-points): 50 s on 16 vCPUs (AMD EPYC).", "r²SCAN single point, 2 runs (10 atoms): 10 s (49 k-points) and 17 s (196 k-points) on 4 vCPUs (Intel Xeon).", "r²SCAN single point with band energies, 2 runs (10 atoms, 49 k-points): 10 s (bands at 3 k-points) and 16 s (bands at 28 k-points) on 4 vCPUs (Intel Xeon).", "Together these used 24 vCPU-minutes."]}}